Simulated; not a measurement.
{"formula": "Sc4NiRh3", "space_group": "P4/mmm", "property": "Bader charges", "method": {"name": "r²SCAN, with Bader's analysis of the density", "program": "our DFT code", "known_error": "In our tests on over 100 crystals, our DFT code's and VASP's mean charges of an element differed by 0.01 e in the median, and by about 0.3 e at most, in perchlorates, where our DFT code's match a calculation with all the electrons."}, "notes": ["A Bader charge is not an oxidation state: in a salt it's usually smaller, and in an alloy it also counts how the atoms share the space.", "Our own script averages the atoms' charges, and gives any maximum of the density on a bond between two like atoms of a non-metal or metalloid to those atoms.", "Electrons between the atoms, as in an electride, count as an atom's unless the density has a maximum there."], "values": {"mean_charges_e": {"Sc": 1.55, "Ni": -1.42, "Rh": -1.6}, "mean_basin_volumes_Å3": {"Sc": 10.3, "Ni": 20.2, "Rh": 23.1}}, "structure": {"cell": {"a": 3.187, "c": 12.85}, "sites": [["Sc", "2g", 0, 0, 0.1212], ["Sc", "2g", 0, 0, 0.3736], ["Ni", "1c", 0.5, 0.5, 0], ["Rh", "1d", 0.5, 0.5, 0.5], ["Rh", "2h", 0.5, 0.5, 0.2469]], "relaxed_in": "r²SCAN", "starting_structure": "a calculated one from the Alexandria database"}, "ground_state": {"method": "r²SCAN", "program": "our DFT code", "energy_above_hull_meV_per_atom": 7, "magnetic_order": "none"}, "run_times": {"this_property": ["Our DFT code, r²SCAN single point with Bader charges (8 atoms, 676 k-points): 21 s on 4 vCPUs (AMD EPYC)."]}}